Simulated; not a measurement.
{"film": "amorphous InGaZnO₄ of low density (4.75 g/cm³)", "defect": "an added O₂ molecule", "series": "O₂ molecules in amorphous InGaZnO₄ of low density (4.75 g/cm³), from site to site", "method": "Plane-wave PAW DFT in our DFT code, at the one k-point (¼, ¼, ¼) and at the film's own fixed lattice. r²SCAN found the structures, with the middle of a smooth cutoff at 330 eV in the searches and then at 540 eV. HSE06, DD-PBE0 and HISS are single points at those structures, at 510 eV. DD-PBE0 has 1/ε∞ = 0.337 of exact exchange, by the film's calculated ε∞, and HISS is a double range-separated hybrid. An even number of electrons was relaxed without spin, and then tested for a lower magnetic state in r²SCAN, but not in the hybrids. \"HSE06, relaxed\" is no single point, but has each structure converged again in HSE06. At each charge DFT relaxed starting structures about the site. Where a first round of those gave a form of the wanted sort, with an even number of electrons, a learned potential proposed more. The lowest form of that sort was taken, which needn't be the lowest in the cell. Where hops were searched, it then settled, step by step, into any lower minimum that it reaches with its charge kept, either over less than 0.2 eV or, if that minimum is no hop away, by a way no higher than its lowest hop. The film wasn't annealed about it. The two added O stay bonded: as a molecule at 0, a superoxide at −1 and a peroxide at −2. Unlike other even forms, the molecule was relaxed with spin, as a triplet, and has to keep at least 1.4 of its spin of 2 on its own atoms. Two separate added O may lie lower, and so may the charge −4, as two oxide ions. The first starts lay within about 3.5 Å of the chosen O, and were followed wherever they relaxed to. No dispersion correction was added, which would lower a molecule's energy in the film. Its turning and rattling are treated as harmonic vibrations, which is crude in a wide void. A formation energy has the Fermi level at the same method's conduction edge, counts O from ½O₂ at rest, and has Kumagai and Oba's correction for a charge's images. A level (q/q′) is the Fermi level at which those charges' lowest forms tie. Unless they say otherwise, levels are counted from the same method's conduction edge in the perfect cell, with its atoms at rest, so a positive one is in the band. The valence edge is that cell's highest filled level, and a level under it means that the holes would rather be in the band. Two charges' forms may lie at different places, and what is calculated from both then includes the energy of that move. The edges are from a 2×2×2 mesh through Γ. Electrons that spread over more than a quarter of the atoms are the band's, and give no value. Atoms' charges and spins, lengths and harmonic wavenumbers are r²SCAN's, the last with all but the defect's own atoms held. A free energy adds the ideal gases, those atoms' modes and an O₂'s spin states, less the chosen O's three modes for each O of the film that those atoms include or replace, and no other change in the film's vibrations or edges. To see whether the glass itself had relaxed, each of r²SCAN's forms was undone and relaxed, which can miss a gain. A form one hop away wasn't, and may include one. It's the end of a hop that was recorded, and others may end lower. In, Ga and Zn count as bonded to O, F or N within 2.65, 2.35 and 2.5 Å, and to Cl within 0.35 more. Two anions are bonded within 2.1 Å, or 2.3 with Cl. A metal's count of O leaves out an added O₂. Its bond to O is broken or made if it passes that length by 0.15 Å on both sides. Coordinates are in Å from the middle of the defect's anions, or from the O that has most of a lone hole, as are a form's distances to the chosen site and to other forms. The film's change leaves out any atom that is added or taken out, with its bonds.", "film's_making": "The film is modelled by 8 cubic, periodic and stoichiometric cells of 168 atoms, with no surface and no hydrogen of their own. A learned potential cooled each from a melt, at 10 K/ps from 1,900 to 700 K, in a swollen box that it then released, which left it less dense, with wider voids. r²SCAN relaxed the cells to zero pressure, though a cube keeps a shear stress of about 1 GPa, and aged them: it put a vacancy (neutral, and +2) or a proton at each O, or a hydride beside each metal atom, relaxed, undid that and relaxed again, and kept any form that was over 0.04 eV lower with no O–O or metal–metal bond. A wider search can still find lower ones. A sputtered or ALD film isn't made so, and its structure may differ.", "known_errors": "At 30 sites of ten such defects in three compositions, r²SCAN's search was repeated with up to twice the starts and other random shakes. Of their 55 forms, 51 kept their energy within 0.05 eV. The other four differed by 0.3 to 0.5 eV (20 to 35% of r²SCAN's mean gap), two each way, so a search can miss a lower form. In cells four times as large, relaxed again in r²SCAN at the lower cutoff and with no new search, 55 formation energies moved by 0.13 eV, and 39 levels by 0.12 (root mean squares; both about 9% of that gap). Those of charged added O, of two holes and of two trapped electrons moved by up to 0.5. At the same structures, 16 r²SCAN levels differed in VASP by 0.04 eV, and 47 formation energies by 0.08 (root mean squares; 3 and 6% of that gap). From each method's conduction edge, 27 two-electron levels of added O, and of N, F or Cl in an O's place, lay on average 0.60 eV higher in r²SCAN than in the RPA with G₀W₀'s edge, and 0.42 higher in HSE06 (20 and 14% of G₀W₀'s gap). DD-PBE0's and HISS's differed from the RPA's by 2 and 4% of it (root mean squares).", "lab_check": "No energy or level of this defect in an amorphous film was compared with a measurement, so those and their trends with composition are unchecked. We found no sound measured energy of a peroxide of In, Ga or Zn. In crystals, the enthalpies of making Li₂O₂, SrO₂ and BaO₂ from their metals' oxides and O₂ were compared with measured ones, at 298 K and with r²SCAN's harmonic modes. HSE06's were too high by 0.29 eV for each added O (a root mean square; 49% of their size), which misses our bar of 0.2 eV, DD-PBE0's by 49%, HISS's by 41% and r²SCAN's by 27%. HSE06's changes between metals were off by 17% of the measured changes, within our bar of 50%. HSE06's gap of amorphous InGaZnO₄ is 21% under measured ones, and DD-PBE0's and HISS's are 8 to 9% over.", "cell": {"atoms": "In24 Ga24 Zn24 O96", "side_Å": 13.65, "film's_density_g/cm³": 4.75}, "site": "cell 3, site 98, an O that was chosen beside its cell's widest void", "cell's_gap_eV": {"r²SCAN": 1.5, "HSE06": 2.6, "DD-PBE0": 4.14, "HISS": 3.46, "HSE06, relaxed": 2.64}, "calculated_static_permittivity_in_the_correction": 8.0, "charges": [{"charge": "0", "starting_structures": "28", "it_is": "a triplet O₂ molecule", "bonds": ["O–O at 1.205 Å"], "its_anions": [{"atom": "O", "its_metals_(and_how_many_O_each_has)": "none", "Bader_charge_e": -0.04, "spin": 0.95}, {"atom": "O", "its_metals_(and_how_many_O_each_has)": "none", "Bader_charge_e": 0.02, "spin": 1.01}], "from_the_chosen_site_Å": 4.81, "film's_change": {"furthest_move": "Zn by 0.06 Å"}, "atoms_within_3.5_Å_xyz": "O 0.43 -0.39 -0.14; O -0.43 0.39 0.14; Zn 0.95 -2.59 1.70; O -1.15 0.01 -3.15; O -0.35 -1.81 2.84", "its_own_atoms'_wavenumbers_cm⁻¹": [1615, 87, 51, 39, 37, 7], "formation_energy_eV": {"r²SCAN": -0.16, "HSE06": -0.02, "DD-PBE0": -0.02, "HISS": -0.03}, "to_add_for_a_free_energy_eV": {"against": "0.2 bar of O₂", "100 °C": 0.42, "250 °C": 0.56}}, {"charge": "−1", "starting_structures": "14, of which 8 shared their charge with a band, or had another spin on the molecule", "it_is": "a superoxide ion", "bonds": ["O–O at 1.327 Å"], "its_anions": [{"atom": "O", "its_metals_(and_how_many_O_each_has)": "In at 2.30 Å (5 O)", "Bader_charge_e": -0.34, "spin": 0.51}, {"atom": "O", "its_metals_(and_how_many_O_each_has)": "In at 2.43 Å (5 O), In at 2.47 Å (5 O)", "Bader_charge_e": -0.44, "spin": 0.41}], "from_the_chosen_site_Å": 3.47, "film's_change": {"furthest_move": "O by 0.81 Å", "move_over_0.5_Å": "2 O"}, "atoms_within_3.5_Å_xyz": "O -0.44 -0.35 -0.35; O 0.44 0.35 0.35; In -2.62 0.21 0.17; In 0.09 0.27 2.75; O -1.83 2.12 -0.13; In 0.04 2.77 0.57; O -1.91 -0.29 2.32; O 2.09 -0.23 2.33; O 0.35 2.74 -1.49; Ga -1.51 2.21 -1.97; O -0.04 -1.97 2.79; O -2.92 -1.87 0.46", "its_own_atoms'_wavenumbers_cm⁻¹": [1166, 351, 261, 211, 153, 143], "highest_filled_Kohn–Sham_level,_where_it's_over_the_valence_edge_and_lies_at_the_defect,_from_the_conduction_edge_eV": {"r²SCAN": -0.51, "HSE06": -1.73, "DD-PBE0": -3.34, "HISS": -2.77, "HSE06, relaxed": -1.52}, "formation_energy_eV": {"r²SCAN": -0.18, "HSE06": -0.02, "DD-PBE0": -0.65, "HISS": -0.46, "HSE06, relaxed": -0.06}, "of_which_the_images'_correction_in_r²SCAN_eV": 0.18, "to_add_for_a_free_energy_eV": {"against": "0.2 bar of O₂", "100 °C": 0.68}}, {"charge": "−2", "starting_structures": "40, of which 1 shared their charge with a band, or had no bond to hold it", "it_is": "a peroxide ion", "bonds": ["O–O at 1.474 Å"], "its_anions": [{"atom": "O", "its_metals_(and_how_many_O_each_has)": "In at 2.12 Å (5 O)", "Bader_charge_e": -0.63}, {"atom": "O", "its_metals_(and_how_many_O_each_has)": "In at 2.15 Å (5 O), In at 2.16 Å (5 O)", "Bader_charge_e": -0.74}], "from_the_chosen_site_Å": 3.49, "film's_change": {"furthest_move": "O by 0.97 Å", "move_over_0.5_Å": "2 O"}, "atoms_within_3.5_Å_xyz": "O -0.44 -0.43 -0.41; O 0.44 0.43 0.41; In -2.45 0.09 0.01; In 0.18 0.12 2.52; In 0.06 2.56 0.36; O -1.89 2.09 -0.34; O -1.86 -0.47 2.24; O 0.36 2.61 -1.71; O 2.25 -0.40 2.30; Ga -1.49 2.07 -2.16; O 0.03 -2.14 2.59; O -0.14 2.22 2.55", "its_own_atoms'_wavenumbers_cm⁻¹": [888, 451, 439, 332, 238, 148], "highest_filled_Kohn–Sham_level,_where_it's_over_the_valence_edge_and_lies_at_the_defect,_from_the_conduction_edge_eV": {"r²SCAN": 0.35, "HSE06": -0.73, "DD-PBE0": -2.27, "HISS": -1.63, "HSE06, relaxed": -0.68}, "formation_energy_eV": {"r²SCAN": 0.16, "HSE06": 0.18, "DD-PBE0": -1.06, "HISS": -0.61, "HSE06, relaxed": 0.1}, "of_which_the_images'_correction_in_r²SCAN_eV": 0.72, "to_add_for_a_free_energy_eV": {"against": "0.2 bar of O₂", "100 °C": 0.74}}], "between_the_charges'_forms_in_r²SCAN_Å": {"0 and −1": 4.9, "0 and −2": 5.1, "−1 and −2": 0.2}, "levels_from_the_conduction_edge_eV": {"(0/−2)": {"r²SCAN": 0.16, "HSE06": 0.1, "DD-PBE0": -0.52, "HISS": -0.29}, "(0/−1)": {"r²SCAN": -0.03, "HSE06": 0.01, "DD-PBE0": -0.63, "HISS": -0.43}, "(−1/−2)": {"r²SCAN": 0.34, "HSE06": 0.2, "DD-PBE0": -0.41, "HISS": -0.15, "HSE06, relaxed": 0.15}}, "correlation_energy_U,_the_second_electron's_level_less_the_first's_eV": {"r²SCAN": 0.37, "HSE06": 0.19, "DD-PBE0": 0.22, "HISS": 0.27}, "stablest_of_these_charges_at_the_conduction_edge,_before_any_hop": {"r²SCAN": "−1", "HSE06": "0", "DD-PBE0": "−2", "HISS": "−2"}, "those_methods_agree_on_it": false, "notes": ["At charge 0, relaxing in HSE06 led to another structure, with a move of 0.6 Å, so that has no value.", "At charge 0, its lowest wavenumber is too small to resolve, or imaginary if negative, and counts as 15 cm⁻¹ in a free energy.", "At charge −2, in r²SCAN, the highest filled level lies over the conduction edge or within 0.3 eV of it, so in a larger cell the band may take its electrons."], "note_on_the_runs": "A run of rough relaxations has up to four, with the time of all and the steps of the longest.", "run_times": ["rough r²SCAN relaxations of a search, in our DFT code, 8 runs (168 to 170 atoms): 65 to 4,049 s each on 8 vCPUs (AMD EPYC, Intel Xeon).", "rough r²SCAN relaxations of a search, in our DFT code, 27 runs (168 to 170 atoms): 68 to 5,891 s each on 4 vCPUs (AMD EPYC, Intel Xeon).", "relaxations with a learned potential, and not DFT, 2 runs (170 atoms): 4 to 8 s each on one shared H100.", "r²SCAN relaxation and single point, in our DFT code (170 atoms): 827 s on 16 vCPUs (Intel Xeon).", "single points in HSE06, DD-PBE0, HISS, with the search for lower states, in our DFT code, 3 runs (170 atoms): 45 to 167 s each on one H100.", "HSE06 relaxation and single point, in our DFT code, 3 runs (170 atoms): 24 to 79 s each on one H100.", "r²SCAN force constants by finite differences, in our DFT code, 4 runs (168 to 170 atoms): 277 to 3,018 s each on 8 vCPUs (AMD EPYC, Intel Xeon).", "r²SCAN relaxation and single point, in our DFT code, 3 runs (168 to 170 atoms): 251 to 638 s each on 8 vCPUs (AMD EPYC, Intel Xeon).", "the molecule O₂ in each method, in our DFT code (2 atoms): 75 s on one H200.", "single points in HSE06, DD-PBE0, HISS, with the search for lower states, in our DFT code (168 atoms): 40 s on one H200.", "HSE06 relaxation and single point, in our DFT code (168 atoms): 25 s on one H200.", "single points in r²SCAN, HSE06, DD-PBE0, HISS, with the search for lower states, in our DFT code (168 atoms): 146 s on one H200.", "single points in HSE06, with the search for lower states, in our DFT code (168 atoms): 39 s on one H200."]}